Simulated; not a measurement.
{"formula": "TiTaSi", "space_group": "Fddd", "property": "optical response and colour of a metal", "method": {"name": "r²SCAN", "program": "dft", "known_error": "In our tests on 21 metals, its reflectance near 633 nm missed the measured one by 4 percentage points in the median, but by 19 to 28 in copper, TiN and AuAl₂, and in an earlier test by 38 in VN."}, "notes": ["The spectrum is that of independent particles, without local fields or spin–orbit coupling. The free electrons' damping isn't calculated, but taken as 0.1 eV. The transitions between bands are smeared by 0.1 eV, and their lifetimes, which would smooth peaks and dips, are left out.", "A reflectance is a flat surface's at normal incidence, and the colour is that of its mirror reflection in daylight. They and ε are means over polarisations. The film is free-standing and has that mean ε, and the sunlight is AM1.5G. The sphere is far smaller than the wavelength, and a value for a range is a mean over photon energy.", "The lowest plasmon is taken as the first energy at which ε₁ rises through zero with an ε₂ under 2, or under 5 if that zero is sharp. The strongest peak of energy loss can lie far higher. Over 8 eV ε₁ often grazes zero, so the plasmon can be many eV wide, and another zero could have counted. Its energy hasn't been tested against measurement."], "structure": {"origin_choice": 2, "cell": {"a": 4.998, "b": 8.63, "c": 17.552}, "sites": [["Ti", "16f", 0.125, 0.2961, 0.125], ["Ta", "16g", 0.125, 0.125, 0.5465], ["Si", "16g", 0.125, 0.125, 0.0008]], "relaxed_in": "r²SCAN", "starting_structure": "a calculated one from the Alexandria database"}, "values": {"unscreened_plasma_energy_of_free_electrons_eV": 3.23, "least_unscreened_plasma_energy_over_polarisations_eV": 2.11, "polarisation_of_plasmon_and_onset": "along b", "lowest_plasmon_eV": 20.29, "interband_onset_eV": null, "reflectance_percent": {"450 nm": 54, "550 nm": 52, "633 nm": 53, "650 nm": 53}, "permittivity_at_633_nm": {"ε1": 4.9, "ε2": 23}, "interband_ε2": {"0.5 eV": 50, "0.75 eV": 35, "1 eV": 29, "1.25 eV": 26, "1.5 eV": 24, "2 eV": 23, "3 eV": 16, "5 eV": 9.4}, "colour_CIELAB": {"L*": 77, "a*": 1, "b*": -1, "C*": 1}, "sunlight_absorbed_by_an_opaque_piece_percent": 45, "daylight_through_a_10_nm_film_percent": 20, "width_of_hyperbolic_range_eV": 0.0, "absorption_of_a_small_sphere_in_water_um2_per_um3": {"400 to 700 nm": 12, "700 to 1350 nm": 4.9}, "mean_interband_ε2_from_800_to_2500_nm": 31}, "ground_state": {"method": "r²SCAN", "program": "dft", "energy_above_hull_meV_per_atom": 0, "magnetic_order": "none"}, "notes_on_the_results": {"notes": ["The free electrons' plasma energy is 3.23 eV (3.3 along a, 4.0 along b and 2.1 along c). The plasmon is given for light polarised along b, where the crystal conducts best. That polarisation's ε₁ first rises through zero at 1.14 eV, but with an ε₂ of 29 that is too damped to count as a plasmon. The lowest zero that is sharp, or has little loss, is the plasmon at 20.29 eV.", "For light polarised along b, the ε₂ of the transitions between bands is already over 1 at 0.3 eV, the lowest energy that is looked at, so no onset is given. A clear window, in which it stays under 1 just above the plasmon, is looked for only where the plasmon lies under 5 eV.", "At 633 nm, depending on the polarisation, it reflects 57% along a, 49% along b and 52% along c, a contrast of 8 points.", "The absorption of a small sphere of it in water has no strong, clear peak between 0.5 and 5 eV, but rises to 47 μm² per μm³ by 5 eV. The sphere's plasmon needs ε₁ near −3.5 and a small ε₂.", "From 6.37 eV to 7.46 eV, ε₁ is negative for one polarisation and positive for another, and that is the widest of several such stretches. But to count as hyperbolic it has to be larger in size than ε₂ in both, and no such range is 0.05 eV wide. Within that stretch it comes nearest at 7.08 eV, where ε is 1.4 + 8.9i along a, 0.84 + 9.2i along b and −3.5 + 8.3i along c."]}, "run_times": {"this_property": ["r²SCAN single point with independent-particle optics (12 atoms, 300 k-points, 98 empty bands): 44 min on 4 vCPUs (AMD EPYC)."]}}